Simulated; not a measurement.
{"formula": "Ag3As11", "space_group": "Cm", "property": "band gap under pressure", "method": {"name": "r²SCAN+rVV10, from cells of slightly less and more volume with the shape and atoms relaxed, at 0 K", "program": "dft", "known_error": "In our tests of r²SCAN on nine mostly stiff crystals without moments, the gap's dE/d ln V was on average 1.0 eV from the measured one and its dE/dP 7 meV per GPa, though a soft crystal's error per GPa can be many times that."}, "caution": "Some of these results are doubtful; see the notes after them.", "structure": {"cell": {"a": 14.088, "b": 8.021, "c": 6.984, "beta": 119.92}, "sites": [["Ag", "2a", 0, 0, 0], ["Ag", "2a", 0.302, 0, 0.8319], ["Ag", "2a", 0.6154, 0, 0.8458], ["As", "2a", 0.1081, 0, 0.788], ["As", "2a", 0.5123, 0, 0.0685], ["As", "2a", 0.7876, 0, 0.7892], ["As", "4b", 0.0163, 0.2417, 0.5615], ["As", "4b", 0.0729, 0.2441, 0.2815], ["As", "4b", 0.267, 0.2619, 0.5573], ["As", "4b", 0.3279, 0.345, 0.2991]], "relaxed_in": "r²SCAN+rVV10", "starting_structure": "a calculated one from the Open Quantum Materials Database"}, "values": {"gap_slope_with_pressure_meV_per_GPa": 2.8, "gap_slope_with_log_volume_eV": -0.13, "least_direct_gap_slope_with_log_volume_eV": -0.76, "hydrostatic_bulk_modulus_GPa": 45.0}, "ground_state": {"method": "r²SCAN+rVV10", "program": "dft", "energy_above_hull_meV_per_atom": 45, "band_gap_eV": 0.46, "magnetic_order": "none"}, "notes_on_the_results": {"notes": ["With 2% less and more volume (steps of 0.02 in ln V), and the shape and atoms relaxed, the pressure changes by +0.94 and −0.86 GPa, which is a bulk modulus of 45.0 GPa. Each 1% of volume changes a by 0.20%, b by 0.45% and c by 0.31%, and the angles too.", "The r²SCAN+rVV10 gap changes by +3 meV when squeezed and by −2 meV when stretched, so dE/d ln V is −0.13 eV and dE/dP is 2.8 meV per GPa.", "The least direct gap changes by +16 meV when squeezed and by −14 meV when stretched, so its dE/d ln V is −0.76 eV and its dE/dP is 16.9 meV per GPa.", "A slope of under 1 eV in the volume is within the method's error, so even its sign is unsure.", "The remaining notes are on the crystal's structure and ground state.", "In r²SCAN+rVV10, a gap as narrow as this crystal's is often half the real one, or less."]}, "run_times": {"this_property": ["r²SCAN+rVV10 relaxation in a fixed cell, 7 runs (14 atoms, 135 k-points): from 30 s (3 steps) to 72 s (6 steps) on 16 vCPUs, summing to 5.7 min.", "r²SCAN+rVV10 single point with band energies, 3 runs (14 atoms, 72 k-points): from 15 s (bands at 33 k-points) to 19 s (bands at 48 k-points) on 16 vCPUs (AMD EPYC), summing to 50 s.", "Together these used 1.8 vCPU-hours."]}}